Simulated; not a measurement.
{"formula": "SrNb2O6", "space_group": "Pbam", "property": "effective masses", "method": {"name": "r²SCAN without spin–orbit coupling or phonons, as the bare bands' conductivity masses, averaged over each edge's carriers at 300 K", "program": "The DFT code and BoltzTraP2 26.3.1", "known_error": "In our tests against HSE06 with spin–orbit coupling, r²SCAN's mean masses were 8% off for the electrons of 12 semiconductors and 13% off for the holes of nine, which were mostly too light."}, "notes": ["A carrier's mass is the harmonic mean over directions.", "The distance to the next band is the least at one k-point, among the states within 0.1 eV of the edge.", "Coordinates of k are in the reciprocal axes of the conventional cell.", "The remaining notes are on the crystal's structure and ground state.", "In a wide-gap oxide of Ti, V, Nb, Ta, Mo or W, the gap in r²SCAN is typically 0 to 15% below the measured edge of absorption, by our tests."], "values": {"electron_mass_mₑ": 0.82, "electron_masses_by_direction_mₑ": {"along c": 0.38, "along b": 1.6, "along a": 2.3}, "electron_density_of_states_mass_mₑ": 1.1, "effective_density_of_conduction_states_at_300_K_per_cm3": 2.8e+19, "conduction_bottom_at": "Γ", "distance_to_the_next_conduction_band_eV": 0.23, "hole_mass_mₑ": 2.4, "hole_masses_by_direction_mₑ": {"along c": 1.3, "along b": 3.4, "along a": 5.4}, "hole_density_of_states_mass_mₑ": 3.2, "effective_density_of_valence_states_at_300_K_per_cm3": 1.4e+20, "valence_top_at": "zone-boundary point k = (0, 0, 0.5)", "distance_to_the_next_valence_band_eV": 0.0}, "structure": {"cell": {"a": 5.862, "b": 10.669, "c": 3.847}, "sites": [["Sr", "2a", 0, 0, 0], ["Nb", "4h", 0.0452, 0.3519, 0.5], ["O", "4g", 0.1023, 0.3606, 0], ["O", "4h", 0.1031, 0.8024, 0.5], ["O", "4h", 0.2102, 0.54, 0.5]], "relaxed_in": "r²SCAN", "starting_structure": "a guess, made by putting other elements into another crystal's structure, and relaxing or resizing it with learned potentials"}, "ground_state": {"method": "r²SCAN", "program": "dft", "energy_above_hull_meV_per_atom": 22, "magnetic_order": "none"}, "notes_on_the_results": {"notes": ["The remaining notes are on the crystal's structure and ground state.", "The crystal lies 22 meV per atom above another structure of this formula, a measured one (COD 1530911) in space group P2_1/c."]}, "run_times": {"this_property": ["r²SCAN single point with band energies, 6 runs (18 atoms, 40 k-points): from 7 s (bands at 54 k-points) to 17 s (bands at 320 k-points) on 16 vCPUs (AMD EPYC), summing to 76 s.", "BoltzTraP2, band interpolation and Boltzmann transport (18 atoms, 6 bands, 643 irreducible k-points): 21 s on 4 vCPUs (AMD EPYC).", "Together these used 22 vCPU-minutes."]}}